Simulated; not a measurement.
{"formula": "C12H20N2O2", "space_group": "P-1", "property": "relaxed structure and formation energy", "method": {"name": "r²SCAN+rVV10", "program": "dft", "known_error": "On molecular and organic crystals with hydrogen in our tests, none with a Hubbard U, it put 14 formation energies 0.1 eV per atom below their measured enthalpies, and made volumes 5% too small, on average. Its competing phases and elements may have used any of our builds. Put on one zero, their energies agreed within 0.13 meV per atom in nine of ten, but about one magnetic run in fifty ended in another state."}, "notes": ["The hull is built from a list of measured and predicted phases of these elements, in the same method. Most of those were relaxed by a learned potential and then loosely by DFT, which in a few left the potential's cell as it was.", "The formation energy leaves out zero-point energy, which matters with so much hydrogen, and in our tests those of compounds rich in N–H bonds lay 0.06 to 0.19 eV per atom below their measured enthalpies.", "The cohesive energy is relative to free atoms, and not to free molecules.", "An organic compound can lie far above the hull and still keep, since its bonds change only over high barriers.", "The groups are judged by their atoms' distances, and leave out bonds to metals.", "A label such as C1 counts that element's sites, in the structure's order.", "The formation energy is relative to graphite, H₂ molecules, O₂ molecules and N₂ molecules.", "Our list of phases has no other structure of this formula, so none was compared.", "In a crystal of molecules, the gap in r²SCAN+rVV10 was typically 35 to 45% narrower than by G₀W₀ in our tests."], "values": {"formation_energy_eV_per_atom": -0.244, "energy_above_hull_meV_per_atom": 108, "cohesive_energy_eV_per_atom": 4.54, "band_gap_eV": 2.17, "gap_is_direct": false, "least_direct_gap_eV": 2.2, "density_g_per_cm3": 1.28, "volume_Å3_per_atom": 8.08, "magnetic_order": "none", "covalent_groups_of_non_metals_per_formula_unit": {"C12H20N2O2": 1}, "dimensions_of_bonding": 0, "is_polar": false, "nearest_neighbours_Å": {"H–N": 1.02, "C–H": 1.08, "C–O": 1.22, "C–N": 1.32}, "neighbours": {"C1, C2, C11 and C12": "2 H at 1.10 Å (106° apart) and 2 C at 1.52 to 1.53 Å (C–C–C 111 to 114°)", "C3 and C9": "1 O at 1.22 Å, 1 N at 1.35 to 1.43 Å and 1 C at 1.44 to 1.51 Å", "C4 and C6": "3 H at 1.09 Å and 1 C at 1.52 Å", "C5 and C7": "2 H at 1.09 to 1.10 Å (107 to 108° apart), 1 N at 1.45 Å and 1 C at 1.52 to 1.53 Å (N–C–C 110 to 113°)", "C8": "1 H at 1.08 Å and 2 C at 1.37 and 1.44 Å (C–C–C 107°)", "C10": "1 N at 1.32 Å and 2 C at 1.37 and 1.51 Å", "H1, H2, H3, H5, H6, H7, H8, H9, H10, H11, H12, H13, H14, H15, H16, H17, H18, H19 and H20": "1 C at 1.08 to 1.10 Å", "H4": "1 N at 1.02 Å, facing 1 O at 1.89 Å (N–H···O 165°)", "O1 and O2": "1 C at 1.22 Å", "N1": "1 H at 1.02 Å and 2 C at 1.32 and 1.45 Å (C–N–C 123°)", "N2": "3 C (1 at 1.35, 1 at 1.43 and 1 at 1.45 Å)"}, "lowest_mixture_of_other_formulas": [{"formula": "NH3·H2O", "space_group": "Pbca", "share_of_atoms": 0.389, "formation_energy_eV_per_atom": -0.675}, {"formula": "CH4", "space_group": "I-43m", "share_of_atoms": 0.347, "formation_energy_eV_per_atom": -0.258, "structure_is_from": "the Materials Project"}, {"formula": "C", "share_of_atoms": 0.264}], "energy_above_that_mixture_meV_per_atom": 108}, "structure": {"cell": {"a": 4.804, "b": 9.708, "c": 12.911, "alpha": 97.16, "beta": 92.05, "gamma": 102.58}, "sites": [["C", "2i", 0.0122, 0.0885, 0.1762], ["C", "2i", 0.0228, 0.7932, 0.7396], ["C", "2i", 0.1928, 0.2085, 0.5954], ["C", "2i", 0.236, 0.1446, 0.102], ["C", "2i", 0.2402, 0.8434, 0.6622], ["C", "2i", 0.2463, 0.7168, 0.0668], ["C", "2i", 0.3054, 0.4295, 0.7324], ["C", "2i", 0.3258, 0.1578, 0.5044], ["C", "2i", 0.4215, 0.6144, 0.4238], ["C", "2i", 0.4427, 0.7376, 0.5096], ["C", "2i", 0.4578, 0.7202, 0.1582], ["C", "2i", 0.4781, 0.5712, 0.1783], ["H", "2i", 0.071, 0.0022, 0.2131], ["H", "2i", 0.0331, 0.6565, 0.0799], ["H", "2i", 0.0839, 0.7074, 0.7767], ["H", "2i", 0.0869, 0.6389, 0.5714], ["H", "2i", 0.0892, 0.3807, 0.7508], ["H", "2i", 0.1777, 0.2299, 0.0642], ["H", "2i", 0.1831, 0.2547, 0.3034], ["H", "2i", 0.1936, 0.9579, 0.8675], ["H", "2i", 0.1848, 0.9315, 0.6269], ["H", "2i", 0.2634, 0.0617, 0.0404], ["H", "2i", 0.2279, 0.824, 0.0551], ["H", "2i", 0.2491, 0.0544, 0.4586], ["H", "2i", 0.2681, 0.5105, 0.1949], ["H", "2i", 0.31, 0.5383, 0.7177], ["H", "2i", 0.3111, 0.6666, -0.0062], ["H", "2i", 0.3302, 0.2193, 0.8566], ["H", "2i", 0.4439, 0.1887, 0.1442], ["H", "2i", 0.3926, 0.7771, 0.2286], ["H", "2i", 0.4547, 0.8837, 0.7009], ["H", "2i", 0.4603, 0.4869, 0.8925], ["O", "2i", -0.0187, 0.1526, 0.6374], ["O", "2i", 0.2391, 0.5033, 0.4103], ["N", "2i", 0.25, 0.7272, 0.5806], ["N", "2i", 0.3554, 0.3483, 0.6358]], "relaxed_in": "r²SCAN+rVV10", "before_relaxation": {"source": "a measured one from the Crystallography Open Database", "space_group": "P-1", "cell": {"a": 4.931, "b": 9.904, "c": 13.279, "alpha": 97.9, "beta": 91.4, "gamma": 102.64}, "sites": [["C", "2i", 0.0082, 0.0883, 0.1807], ["C", "2i", 0.0266, 0.7931, 0.7383], ["C", "2i", 0.2096, 0.2089, 0.5914], ["C", "2i", 0.2192, 0.1397, 0.1049], ["C", "2i", 0.2356, 0.841, 0.6614], ["C", "2i", 0.2643, 0.7088, 0.0727], ["C", "2i", 0.3142, 0.4271, 0.7258], ["C", "2i", 0.3413, 0.1605, 0.5014], ["C", "2i", 0.416, 0.6163, 0.4271], ["C", "2i", 0.4359, 0.7373, 0.5118], ["C", "2i", 0.4622, 0.715, 0.1635], ["C", "2i", 0.4784, 0.571, 0.1867], ["H", "2i", 0.07, 0.0158, 0.2139], ["H", "2i", 0.0761, 0.6609, 0.0868], ["H", "2i", 0.0877, 0.7207, 0.7719], ["H", "2i", 0.123, 0.646, 0.5797], ["H", "2i", 0.1239, 0.388, 0.7455], ["H", "2i", 0.1519, 0.2064, 0.0682], ["H", "2i", 0.156, 0.2502, 0.298], ["H", "2i", 0.1737, 0.955, 0.8561], ["H", "2i", 0.1826, 0.9177, 0.6306], ["H", "2i", 0.2439, 0.06, 0.0563], ["H", "2i", 0.2631, 0.8041, 0.0605], ["H", "2i", 0.282, 0.0728, 0.4591], ["H", "2i", 0.2914, 0.5217, 0.2033], ["H", "2i", 0.3227, 0.5243, 0.7137], ["H", "2i", 0.3257, 0.6576, 0.0123], ["H", "2i", 0.3496, 0.2337, 0.8502], ["H", "2i", 0.3977, 0.1857, 0.1414], ["H", "2i", 0.4, 0.7677, 0.2241], ["H", "2i", 0.4222, 0.8775, 0.6963], ["H", "2i", 0.4694, 0.4831, 0.8753], ["O", "2i", 0.0037, 0.153, 0.6312], ["O", "2i", 0.2412, 0.5069, 0.4138], ["N", "2i", 0.2458, 0.7257, 0.5818], ["N", "2i", 0.3672, 0.3452, 0.632]]}}, "measured": ["Measured at 173 K: a = 4.931 Å, b = 9.904 Å, c = 13.279 Å, α = 97.90°, β = 91.40° and γ = 102.64° (Zhu et al., The Journal of organic chemistry, 2017; COD 4032128). The relaxed volume is 7.0% smaller. In the measured cell, the relaxed fractional coordinates put every atom but H within 0.16 Å of its measured place, and every H within 0.31 Å. A measured place of H is often rough, above all where it was found with X-rays, which hardly see H and put it too near the atom that it is bonded to."], "notes_on_the_results": {"notes": ["DFT reaches this structure both by itself and after a learned potential has taken the relaxation's first steps. No distortion of lower symmetry was looked for, except any that an order of spins or orbitals brings, so the crystal may be unstable against one.", "Its volume ends 7% smaller than in the measured structure from which it began. The calculation leaves out thermal and zero-point expansion.", "The strongest bonds, judged by their lengths, form separate C₁₂H₂₀O₂N₂ groups, and the shortest contact between those is H–O at 1.89 Å. Between atoms other than H it is O–N at 2.89 Å.", "No moments survive from a start with parallel spins.", "The band gap is indirect, from the zone-boundary point k = (0.5, −0.5, 0.5) to the zone-boundary point k = (0.5, 0, −0.5). The least direct gap lies at the zone-boundary point k = (0.5, −0.5, 0.5). Here k is in the reciprocal axes of the conventional cell."]}, "run_times": {"relaxation_and_ground_state": ["The learned potential PET-MAD, first guess at the structure, which DFT may not use (72 atoms): 63 s on 4 vCPUs (AMD EPYC).", "r²SCAN+rVV10 single point, 2 runs (72 atoms, 16 k-points, spin-polarised): 17 to 26 s each on 16 vCPUs (Intel Xeon).", "r²SCAN+rVV10 relaxation, 4 runs (72 atoms): from 21 s (12 k-points, 9 steps) to 39 s (16 k-points, 13 steps) on 16 vCPUs (Intel Xeon), summing to 1.8 min.", "r²SCAN+rVV10 single point with band energies, 3 runs (72 atoms, 20 k-points): from 20 s (bands at 15 k-points) to 43 s (bands at 62 k-points) on 16 vCPUs (Intel Xeon), summing to 89 s.", "Together these used 68 vCPU-minutes."]}}